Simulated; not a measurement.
{"formula": "Ca2VN3", "space_group": "C2/c", "property": "band gap under pressure", "method": {"name": "r²SCAN, from cells of slightly less and more volume with the shape and atoms relaxed, at 0 K", "program": "dft", "known_error": "In our tests of r²SCAN on nine mostly stiff crystals without moments, the gap's dE/d ln V was on average 1.0 eV from the measured one and its dE/dP 7 meV per GPa, though a soft crystal's error per GPa can be many times that."}, "notes": ["The remaining notes are on the crystal's structure and ground state.", "The gap in r²SCAN is typically 20 to 30% too narrow, by our tests."], "structure": {"cell": {"a": 5.579, "b": 10.386, "c": 11.581, "beta": 92.18}, "sites": [["Ca", "8f", 0.2287, 0.1127, 0.4229], ["Ca", "8f", 0.2409, 0.2029, 0.8526], ["V", "8f", 0.2338, 0.4999, 0.8378], ["N", "4e", 0, 0.0061, 0.25], ["N", "4e", 0, 0.5879, 0.25], ["N", "8f", 0.1777, 0.3371, 0.371], ["N", "8f", 0.2163, 0.0924, 0.0381]], "relaxed_in": "r²SCAN", "starting_structure": "a measured one from the Crystallography Open Database"}, "values": {"gap_slope_with_pressure_meV_per_GPa": 11.9, "gap_slope_with_log_volume_eV": -1.21, "least_direct_gap_slope_with_log_volume_eV": -1.27, "hydrostatic_bulk_modulus_GPa": 102}, "ground_state": {"method": "r²SCAN", "program": "dft", "energy_above_hull_meV_per_atom": 0, "band_gap_eV": 1.99, "magnetic_order": "none"}, "notes_on_the_results": {"notes": ["With 2% less and more volume (steps of 0.02 in ln V), and the shape and atoms relaxed, the pressure changes by +2.13 and −1.93 GPa, which is a bulk modulus of 102 GPa. Each 1% of volume changes a by 0.43%, b by 0.31% and c by 0.25%, and the angles too.", "The r²SCAN gap changes by +24 meV when squeezed and by −25 meV when stretched, so dE/d ln V is −1.21 eV and dE/dP is 11.9 meV per GPa.", "The least direct gap changes by +24 meV when squeezed and by −27 meV when stretched, so its dE/d ln V is −1.27 eV and its dE/dP is 12.5 meV per GPa."]}, "run_times": {"this_property": ["r²SCAN relaxation in a fixed cell, 7 runs (24 atoms, 147 k-points): from 12 s (2 steps) to 35 s (5 steps) on 16 vCPUs (AMD EPYC), summing to 3.0 min.", "r²SCAN single point with band energies, 3 runs (24 atoms, 30 k-points): from 10 s (bands at 42 k-points) to 20 s (bands at 63 k-points) on 16 vCPUs, summing to 42 s.", "Together these used 59 vCPU-minutes."]}}